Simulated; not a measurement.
{"formula": "TlCu2TaS4", "space_group": "Ama2", "property": "Seebeck coefficient against doping and temperature", "of": {"carriers": "holes"}, "method": {"name": "Boltzmann equation at a constant relaxation time, on HSE06's bands with spin–orbit coupling, as our own script fitted them to its levels and r²SCAN's", "program": "The DFT code and BoltzTraP2 26.3.1", "known_error": "In our only tests with gaps over 1 eV in r²SCAN, on three oxides and TiCoSb, whose gaps reach 2.2 eV, it fell short of all 14 measured coefficients, typically by a third. Our checks add no k-points between the lines that a note describes, so a value can occasionally be off by several times what they show, above all where many bands cross near an edge, as in a supercell."}, "notes": ["Each mass is that of one parabolic band with as many holes and the same conductivity or Seebeck coefficient.", "The values without an axis are for grains of all orientations side by side.", "While one sign of carrier conducts, the coefficient depends on how the relaxation time changes with energy, and not on its length. The second set of values has scattering in proportion to the density of states, which in doped crystals missed measurements by more, nearly always falling short, and sometimes had the wrong sign.", "Doping only moves the Fermi level in the static crystal's bands, which is crude at 10²¹ per cm³. Phonon drag and polarons are left out, and whether the crystal can be so doped or so heated isn't calculated.", "The remaining notes are on the crystal's structure and ground state.", "r²SCAN puts Cu's and Ag's filled d levels too high, so such a compound's gap is typically 0.6 to 1.1 eV too narrow, and can close.", "With spin–orbit coupling a gap in r²SCAN is usually too narrow, so it needn't be nearer the real one than the gap without."], "caution": "Some of these results are doubtful; see the notes after them.", "values": {"net_doping_per_cm3": [1e+18, 1e+19, 1e+20, 1e+21], "seebeck_coefficient_microvolt_per_K": {"300 K": [612, 415, 232, 87], "600 K": [721, 522, 327, 148], "900 K": [768, 569, 372, 180]}, "seebeck_coefficient_with_scattering_by_density_of_states_microvolt_per_K": {"300 K": [504, 308, 133, 46], "600 K": [637, 440, 249, 104], "900 K": [711, 513, 318, 147]}, "seebeck_coefficient_by_axis_microvolt_per_K": {"a": {"300 K": [620, 423, 240, 80], "600 K": [713, 514, 318, 129], "900 K": [750, 552, 354, 158]}, "b": {"300 K": [571, 374, 185, 18], "600 K": [654, 456, 259, 77], "900 K": [706, 507, 310, 125]}, "c": {"300 K": [613, 417, 238, 167], "600 K": [796, 598, 405, 228], "900 K": [838, 640, 442, 242]}}, "conductivity_over_relaxation_time_1e18_per_ohm_m_s": {"300 K": [0.02, 0.2, 1.9, 14], "600 K": [0.015, 0.15, 1.4, 12], "900 K": [0.012, 0.12, 1.2, 11]}, "conductivity_over_relaxation_time_by_axis_1e18_per_ohm_m_s": {"a": {"300 K": [0.044, 0.44, 4.2, 33], "600 K": [0.033, 0.33, 3.2, 26], "900 K": [0.025, 0.25, 2.5, 22]}, "b": {"300 K": [0.0092, 0.09, 0.8, 3.0], "600 K": [0.0043, 0.042, 0.39, 2.2], "900 K": [0.0026, 0.026, 0.25, 1.7]}, "c": {"300 K": [0.0071, 0.07, 0.65, 5.2], "600 K": [0.0072, 0.072, 0.72, 8.1], "900 K": [0.0085, 0.086, 0.86, 9.3]}}, "fermi_level_below_the_valence_band_top_eV": {"300 K": [-0.11, -0.05, 0.02, 0.11], "600 K": [-0.3, -0.18, -0.06, 0.09], "900 K": [-0.51, -0.33, -0.15, 0.05]}, "conductivity_mass_in_electron_masses": {"300 K": [1.4, 1.4, 1.5, 2.0], "600 K": [1.9, 1.9, 2.0, 2.3], "900 K": [2.3, 2.3, 2.3, 2.6]}, "seebeck_mass_in_electron_masses": {"300 K": [2.5, 2.5, 2.7, 3.1], "600 K": [2.9, 2.9, 2.9, 3.0], "900 K": [2.8, 2.8, 2.8, 2.7]}, "highest_power_factor_over_relaxation_time_1e10_W_per_m_K2_s": {"300 K": 13, "600 K": 27, "900 K": 36}, "doping_at_that_power_factor_per_cm3": {"300 K": 4e+20, "600 K": 8e+20, "900 K": 1e+21}, "seebeck_coefficient_at_that_power_factor_microvolt_per_K": {"300 K": 144, "600 K": 164, "900 K": 180}, "gap_of_these_bands_eV": 2.46}, "structure": {"cell": {"a": 7.418, "b": 18.394, "c": 5.521}, "sites": [["Tl", "4b", 0.25, 0.1815, 0], ["Cu", "4a", 0, 0, 0.2265], ["Cu", "4b", 0.25, 0.394, 0.2084], ["Ta", "4b", 0.25, 0.3885, 0.7079], ["S", "4b", 0.25, 0.2909, 0.4539], ["S", "4b", 0.25, 0.493, 0.4715], ["S", "8c", 0, 0.106, 0.4525]], "relaxed_in": "r²SCAN", "starting_structure": "a measured one from the Crystallography Open Database"}, "ground_state": {"method": "r²SCAN", "program": "dft", "energy_above_hull_meV_per_atom": 0, "magnetic_order": "none"}, "notes_on_the_results": {"notes": ["The bands are r²SCAN's, corrected by a fit to HSE06's own levels at 36 k-points. Near the edges the fit misses a point that is left out of it by about 5 meV, on average.", "The bands have a gap of 2.46 eV, against a gap of 1.72 eV in r²SCAN with spin–orbit coupling.", "Within 0.3 eV of their top, the valence bands have maxima at the zone-boundary point k = (0, 1, 0) (one valley), at the zone-boundary point k = (0, 0.5, 0.5) (2 valleys, 0.04 eV lower), at a point near k = (0, 0, 0.53) (2 valleys, 0.12 eV lower) and at the zone-boundary point k = (0, 0.5, 0.5) (one valley, 0.21 eV lower). Here k is in the reciprocal axes of the conventional cell. Valleys with a barrier of under 15 meV between them count as one. Where two bands cross, the interpolation can make the crossing look like a valley.", "The sums count the calculated bands' states within 1.2 eV of the band edges, with BoltzTraP2's limit on the Fermi function's argument (fd._FD_XMAX) set to 60. For the second set, our script finds the mean squared velocity at each energy in bins of 0.005 meV, on up to eight randomly shifted k-meshes.", "BoltzTraP2 interpolated the bands from 284 k-points that symmetry leaves distinct, and misses further points near the edges by about 2 meV. The crystal's lattice planes lie up to 9.2 Å apart, so each k-point near a band edge was put on a line of 12 across the zone, at right angles to those planes. As a check, the sums were repeated with lines of half as many, and with a Fourier series that is smoother from one line to the next, each time with other random shifts. That changes the given tables of Seebeck coefficients and conductivities by 5% or less, with a coefficient's size taken as at least 86 μV/K and at most 500.", "The highest power factor is sought among the dopings of 10¹⁷ to 10²¹ per cm³ that give the coefficient the carriers' own sign, and leave the Fermi level within 0.5 eV of the gap. At 900 K it is still rising at one of those limits."]}, "run_times": {"this_property": ["r²SCAN+SOC single point with band energies, 7 runs (16 atoms, 24 k-points): from 9 s (bands at 5 k-points) to 87 s (bands at 59 k-points) on 16 vCPUs, summing to 3.1 min.", "Gaussian-process model of a hybrid's correction to the bands, 3 runs: 1 to 4 s each on 4 vCPUs (Intel Xeon), summing to 8 s.", "HSE06+SOC single point with band energies, 4 runs (16 atoms, 15 k-points, light settings): from 1.7 min to 3.9 min (both of those: bands at 9 k-points) on 32 vCPUs, summing to 10 min.", "r²SCAN+SOC single point with band energies, 3 runs (16 atoms, 24 k-points): from 3.0 min (bands at 56 k-points) to 4.0 min (bands at 57 k-points) on 16 vCPUs (Intel Xeon), summing to 10 min.", "BoltzTraP2, band interpolation and Boltzmann transport, 3 runs (16 atoms, 28 bands): from 28 s (172 irreducible k-points) to 31 s (284 irreducible k-points) on 4 vCPUs (Intel Xeon), summing to 90 s.", "BoltzTraP2, band interpolation and search for valleys (16 atoms, 28 bands, 121 irreducible k-points): 4 s on 4 vCPUs (Intel Xeon).", "Together these used 9.0 vCPU-hours."]}}